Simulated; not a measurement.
{"formula": "Sr2La4Bi3N2", "space_group": "I4/mmm", "property": "Bader charges", "method": {"name": "r²SCAN+rVV10, with Bader's analysis of the density", "program": "our DFT code", "known_error": "In our tests on over 100 crystals, our DFT code's and VASP's mean charges of an element differed by 0.01 e in the median, and by about 0.3 e at most, in perchlorates, where our DFT code's match a calculation with all the electrons."}, "notes": ["Sites are numbered by element in the order of the structure's list, and are given only where an element's atoms differ by 0.05 e or more.", "A Bader charge is not an oxidation state: in a salt it's usually smaller, and in an alloy it also counts how the atoms share the space.", "Our own script averages the atoms' charges, and gives any maximum of the density on a bond between two like atoms of a non-metal or metalloid to those atoms.", "Electrons between the atoms, as in an electride, count as an atom's unless the density has a maximum there.", "The values leave out spin–orbit coupling."], "values": {"mean_charges_e": {"Sr": 1.41, "La": 1.53, "Bi": -1.79, "N": -1.8}, "charges_of_unlike_sites_e": {"Bi1": -1.71, "Bi2": -1.83}, "mean_basin_volumes_Å3": {"Sr": 21.8, "La": 23.4, "Bi": 53.0, "N": 18.9}}, "structure": {"cell": {"a": 4.982, "c": 26.903}, "sites": [["Sr", "4e", 0, 0, 0.3043], ["La", "8g", 0, 0.5, 0.0856], ["Bi", "2a", 0, 0, 0], ["Bi", "4e", 0, 0, 0.1761], ["N", "4e", 0, 0, 0.4003]], "relaxed_in": "r²SCAN+rVV10", "starting_structure": "a calculated one from the Alexandria database"}, "ground_state": {"method": "r²SCAN+rVV10", "program": "our DFT code", "energy_above_hull_meV_per_atom": 71, "magnetic_order": "none"}, "run_times": {"this_property": ["Our DFT code, r²SCAN+rVV10 single point with Bader charges (11 atoms, 256 k-points): 70 s on 4 vCPUs (Intel Xeon)."]}}